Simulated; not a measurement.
{"formula": "Ge4Te3Se", "space_group": "R3m", "property": "point defect", "of": {"defect": "Se vacancy"}, "method": {"name": "r²SCAN+rVV10 supercell at one k-point, searched from several starting structures in PBEsol, corrected for its size, and set against HSE06's band edges", "program": "VASP 6.6.1, with our DFT code for the band edges and the permittivity, and pydefect 0.10.1 for the correction", "known_error": "Seven anion vacancies' levels were 0.6 eV from measured ones on average; formation energies were 0.5 eV off for Schottky and Frenkel pairs, nearly all in halides, and a like calculation of neutral oxygen vacancies was 0.8 eV off."}, "notes": ["Charges from +2 to 0 were calculated, in a supercell of 48 atoms whose images lie 10.2 Å apart. There, at one mean-value k-point, away from Γ, VASP relaxed eight defect structures with PBEsol, and then, with r²SCAN+rVV10, the best at each charge that the defect held. A relaxation stops, often at its first step in the second functional, once it is predicted to gain under 4 meV more in the first or 8 meV in the second, and that gain is counted. One that runs out of steps may have up to 50 meV left. The size correction (after Kumagai and Oba) uses a static permittivity of 38 to 106 by axis, from our DFT code's perturbation theory with r²SCAN. That functional gives this crystal a direct gap of only 0.35 eV, so the permittivity is a rough one, from a coarse k-mesh that avoids the points of high symmetry.", "The remaining notes are on the crystal's structure and ground state.", "The ground state's two gaps alone don't show whether spin–orbit coupling has inverted the bands."], "caution": "Some of these results are doubtful; see the notes after them.", "structure": {"cell": {"a": 8.236, "c": 10.785}, "sites": [["Ge", "3a", 0, 0, 0], ["Ge", "9b", 0.1575, 0.8425, 0.3335], ["Te", "9b", 0.1664, 0.8336, 0.802], ["Se", "3a", 0, 0, 0.4559]], "relaxed_in": "r²SCAN+rVV10", "starting_structure": "an ordered model of a disordered alloy, made by putting other elements into a structure from the Materials Project or the Crystallography Open Database and relaxing it with the learned potential PET-OMat"}, "values": {"host_band_gap_eV": 0.48, "stable_charges": null, "transition_levels": null, "formation_energy_with_fermi_level_at_valence_band_top_eV": {"+2": 1.36, "+1": 1.42, "0": 1.35}, "formation_energy_with_fermi_level_in_mid_gap_eV": null, "growth_for_these_energies": {"favours_the_defect": "most", "chemical_potentials_from_elements_at_0_K_eV": {"Se": -0.48}, "in_equilibrium_with": ["the phases into which the crystal would decompose, in its place", "elemental Ge", "solid GeTe from Alexandria"]}, "opposite_growth": {"chemical_potentials_from_elements_at_0_K_eV": {"Se": -0.42}, "in_equilibrium_with": ["the phases into which the crystal would decompose, in its place", "solid GeTe from Alexandria", "solid GeSe₂ from the Materials Project"], "adds_to_formation_energy_eV": 0.06}}, "ground_state": {"method": "r²SCAN+rVV10", "program": "our DFT code", "energy_above_hull_meV_per_atom": 47, "magnetic_order": "none"}, "notes_on_the_results": {"notes": ["Aligned by the mean electrostatic potential, HSE06's valence-band top lies 0.07 eV below r²SCAN+rVV10's, and its conduction-band bottom 0.09 eV above r²SCAN+rVV10's, whose gap is 0.33 eV with the supercell's settings. These values leave out spin–orbit coupling, which narrows the ground state's gap by 0.06 eV. Unless it is said below, a deep level stays put while those edges move, so its depth changes by that edge's shift.", "The defect is neutral at every Fermi level, with no level in the gap. No positive state was found to be stable in the gap (though the crossing (+2/0) lies only 0.01 eV inside the valence band).", "At a charge of 0, one Ge atom nearby moves 1.1 Å towards the site, and then has 3 Te at 2.78 to 3.32 Å and 2 Ge at 2.83 Å, while one other Ge atom moves 0.8 Å towards the site.", "At a charge of +2 it or the atoms near it can rearrange, but the best such structure that was found misses being stable by 0.01 eV where it comes nearest: one Ge atom nearby moves 1.8 Å, and then has 3 Te at 2.78 to 2.86 Å and 4 Ge at 2.89 to 3.13 Å, while 2 other Ge atoms move 1.0 to 1.1 Å towards the site.", "These energies put the crystal 47 meV per atom above its competing phases of other formulas, so it is taken as level with them, which narrows the chemical potentials' range or fixes them.", "No run was made at a negative charge, since the search stops where PBEsol shows no level of the defect's own for more electrons, so such a state isn't ruled out.", "A separate search, for the crystal's doping limits, found this defect lower, with a formation energy at the valence-band top of 0.97 eV at a charge of −2 and 0.93 eV at −3. So which charges are stable isn't settled, nor is any level or energy that this undercuts.", "These numbers aren't settled, and are only for information. The charges that came out stable are 0. In mid-gap the formation energy came out at 1.35 eV.", "At a charge of +1, where it isn't stable, the last carriers may be the band's own, which only so small a cell holds near the defect. Only the nearest neighbours are listed, so longer bonds may be left out.", "The remaining notes are on the crystal's structure and ground state.", "In r²SCAN+rVV10, a gap as narrow as this crystal's is often half the real one, or less."]}, "run_times": {"this_property": ["Our DFT code, r²SCAN single point, 2 runs (8 atoms): 6 s (54 k-points) and 7 s (196 k-points) on 4 vCPUs (AMD EPYC).", "Our DFT code, r²SCAN single point with band energies, 4 runs (8 atoms, 108 k-points): from 9 s (bands at 28 k-points) to 20 s (bands at 101 k-points) on 4 vCPUs (AMD EPYC), summing to 49 s.", "Our DFT code, HSE06 single point with band energies (8 atoms, 80 k-points, bands at 3 k-points): 69 s on 16 vCPUs (AMD EPYC).", "Our DFT code, r²SCAN DFPT permittivity and Born charges with their ground state (8 atoms, 50 k-points): 2.4 min on 4 vCPUs (AMD EPYC).", "Our DFT code, r²SCAN DFPT Γ-point phonons with their ground state (8 atoms, 50 k-points): 22 s on 16 vCPUs (AMD EPYC).", "pydefect, finite-size charge corrections, 7 runs: 2 s each on 4 vCPUs (Intel Xeon), summing to 14 s.", "Its runs, timed or not, include those on the perfect crystal, and any on an element, but not those behind its hull of competing phases."]}}